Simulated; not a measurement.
{"formula": "LiAmVF6", "space_group": "P-31c", "property": "magnetic ground state among collinear orders", "method": {"name": "r²SCAN+U (U = 1 eV on V)", "program": "dft", "known_error": "On oxides and halides with a U in our tests, it told rightly whether a magnet has a net moment or is an antiferromagnet in 158 of 184, missed measured ordered moments by 0.3 μB on average, and gave an order to 10 of 11 that really have none."}, "notes": ["The moments are spins alone, and a site's is that within a sphere whose radius is about 0.4 of its atom's shortest bond.", "The values with spin–orbit coupling rest on a further run, with no atom moved and the spins started along c. All the others leave it out.", "The polarisation is averaged over about 0.1 eV.", "Nearly all the compounds of Am from which the hull is built are copies of like elements' compounds, so a missing competing phase is likelier than usual.", "A partly filled 5f shell has several states in r²SCAN, and a calculation can end in one that is up to 0.1 eV per atom above the lowest, with another gap and another ranking of the magnetic orders. In our tests against measurement, r²SCAN bound trivalent americium too weakly, by about 0.8 eV for each Am atom, and tetravalent by 0.4. So it can make americium divalent where it really isn't.", "The moments on americium are the spins alone, without the orbital moment. In trivalent americium, the usual kind, the orbital moment cancels the spin, so americium may really have no moment.", "The ground state's two gaps alone don't show whether spin–orbit coupling has inverted the bands."], "caution": "Some of these results are doubtful; see the notes after them.", "structure": {"cell": {"a": 5.213, "c": 10.28}, "sites": [["Li", "2c", "1/3", "2/3", 0.25], ["Am", "2b", 0, 0, 0], ["V", "2d", "2/3", "1/3", 0.25], ["F", "12i", -0.0007, 0.3562, 0.64]], "relaxed_in": "r²SCAN+U (U = 1 eV on V)", "starting_structure": "a guess, made by putting other elements into another crystal's structure, with its cell estimated from like compounds, by learned potentials and a fit to DFT's volumes"}, "values": {"magnetic_order": "ferromagnetic", "kind_of_order_is_decided_in_this_method": false, "net_moment_μB_per_formula_unit": 9.0, "magnetisation_T": 0.87, "site_moments_μB": {"Am": 5.69, "V": 2.06}, "spin_polarisation_at_fermi_level_percent": 100, "whole_band_gap_of_the_insulating_spin_eV": 8.21, "with_spin_orbit": {"sizes_of_spin_moments_μB": {"Am": 5.49, "V": 2.09}, "net_spin_moment_μB_per_formula_unit": 8.85}, "without_it_on_the_same_k_points": {"sizes_of_spin_moments_μB": {"Am": 5.69, "V": 2.06}, "net_spin_moment_μB_per_formula_unit": 9.0}, "list_of_orders": [{"order": "parallel spins", "energy_meV_per_magnetic_atom": 0}, {"order": "spins opposed in half of the Am–V pairs at 3.95 Å and none at 3.97 Å", "energy_meV_per_magnetic_atom": 3.6}, {"order": "spins opposed in 1/4 of the Am–V pairs at 3.95 Å and all at 3.97 Å", "energy_meV_per_magnetic_atom": 3.6}, {"order": "spins opposed in 1/4 of the Am–V pairs at 3.95 Å and half at 3.97 Å", "energy_meV_per_magnetic_atom": 8.1}, {"order": "Am opposed to V (spins opposed in all of the Am–V pairs at 3.95 Å and all at 3.97 Å)", "energy_meV_per_magnetic_atom": 53}]}, "ground_state": {"method": "r²SCAN+U", "program": "dft", "energy_above_hull_meV_per_atom": 49}, "notes_on_the_results": {"notes": ["By their coarse meshes of k-points, the list's energies can be several meV off.", "The magnetic order is undecided, since the lowest states are too close to rank with confidence. One of them has opposed spins and no net moment, and the values are for another.", "This is the lowest state found from 12 collinear starts. The list's distances and energies, per Am or V atom, are from rougher runs with fewer k-points, on the structure relaxed from parallel spins. With the two compared states relaxed and with the full k-points, the best other state (spins opposed in 1/4 of the pairs at 3.95 Å and half at 3.97 Å) lies within 0.1 meV per Am or V atom of it. The list leaves out further states, from +13.1 up.", "The best other state, which lay at +8.1 meV per Am or V atom in the rougher runs, has relaxed into a structure that differs from the ground state's by a strain of up to 1.9% and shifts of up to 0.03 Å. A start with parallel spins that is relaxed from there reaches no clearly lower form.", "In its magnetic order, a distortion strains the crystal by up to 0.5% and shifts atoms by up to 0.02 Å, which is averaged out in the structure that is given.", "The electrons with a U may settle in several states, and this is the lowest that a search found in this cell. A run that starts from free atoms' orbitals, with high parallel spins, ends instead in another metallic state. Before DFT's relaxation, which may have begun from a structure that a learned potential had relaxed, that lies 5 meV per atom above the lowest state that a search of the orbitals finds.", "It is a half-metal, with its gap in the minority spin. r²SCAN puts the filled 5f levels of americium too high and the empty ones too low, which can close a gap, and then makes its magnetic order and spin polarisation unreliable.", "The crystal comes out as a metal with its U, which suits insulators: a U favours moments, and an order of charges or orbitals that would open a gap can be missed."]}}